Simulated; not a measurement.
{"formula": "Sm3Si6N11", "space_group": "P4bm", "property": "spontaneous polarisation and its reversal", "method": {"name": "r²SCAN, by the Berry phase along a path from a relaxed non-polar structure, at 0 K", "program": "Our DFT code, with our own scripts for that structure, the path, the branch and the barrier", "known_error": "No measurement tests this route's polarisation, but those of 22 ferroelectric phases were typically 28% from the measured ones in our tests."}, "notes": ["The polarisation by this route is the change from the reference, a non-polar structure halfway to the reversed crystal, on the one branch that the Berry phase follows over 12 points of a path from there to the crystal, which are interpolated and not relaxed. It is the charge that this route carries, and one that moves other atoms, or turns whole molecules, can give another size or the opposite sign.", "The reference was relaxed with its symmetry held, and is given with its own axes, origin and order of sites.", "The shifts of the crystal's sites run from the reference to the crystal, and are measured from the mean of the N atoms.", "The reference is the top of the path. Another route could be easier.", "The ideal field comes from the path's steepest slope of the energy against the polarisation, with the whole crystal turning over at once. Real crystals switch at far lower fields, by moving the walls between domains, if they don't break down first.", "Of three far references that were found, DFT was given only the one that a learned potential, PET-OMat, chose after relaxing each itself. No value here is the potential's.", "References were sought only in the crystal's primitive cell. An antipolar order that needs a larger cell wasn't tried, and could lie far lower, even below the crystal.", "The tests that give the known error had no compound of Sm.", "The remaining notes are on the crystal's structure and ground state.", "Sm is calculated as trivalent, with its 4f electrons held in the core, so their moment and levels are left out. Its PAW file is pslibrary's, regenerated with an added f projector that was set by agreement with VASP.", "Sm's empty 4f level may really lie below the conduction band, and narrow the gap.", "The gap in r²SCAN is usually too narrow, unless a real 4f level lies inside it."], "caution": "Some of these results are doubtful; see the notes after them.", "values": {"spontaneous_polarisation_μC_per_cm2": null, "switching_barrier_upper_bound_meV_per_atom": 335, "polar_well_depth_upper_bound_meV_per_atom": null, "ideal_switching_field_upper_bound_MV_per_cm": 56.4, "polarisation_by_this_route_μC_per_cm2": 150, "its_components_along_the_axes_μC_per_cm2": {"c": -150}, "quanta_between_branches_μC_per_cm2": {"c": 16.0}, "shifts_along_the_polarisation_Å": {"Sm1": 0.87, "Sm2": 0.79, "Si1": 0.57, "Si2": 0.63, "N1": 0.43, "N2": -0.17, "N3": -0.09, "N4": 0.06}, "reference_band_gap_eV": 1.31, "reference_energy_above_the_crystal_meV_per_atom": 335, "reference_structure": {"space_group": "P4/mbm", "cell": {"a": 10.406, "c": 4.071}, "sites": [["Sm", "2a", 0, 0, 0], ["Sm", "4g", 0.1791, 0.6791, 0], ["Si", "4g", 0.3877, 0.8877, 0], ["Si", "8j", 0.0724, 0.2132, 0.5], ["N", "2d", 0, 0.5, 0], ["N", "4h", 0.3673, 0.8673, 0.5], ["N", "8i", 0.0715, 0.2287, 0], ["N", "8j", 0.0896, 0.8184, 0.5]]}}, "structure": {"cell": {"a": 10.004, "c": 4.854}, "sites": [["Sm", "2a", 0, 0, 0], ["Sm", "4c", 0.1821, 0.6821, 0.0159], ["Si", "4c", 0.3819, 0.8819, 0.0605], ["Si", "8d", 0.0793, 0.2088, 0.5494], ["N", "2b", 0.5, 0, 0.0907], ["N", "4c", 0.3472, 0.8472, 0.7134], ["N", "8d", 0.0773, 0.2271, 0.1958], ["N", "8d", 0.0796, 0.8199, 0.6651]], "relaxed_in": "r²SCAN", "starting_structure": "a calculated one from the Materials Project"}, "ground_state": {"method": "r²SCAN", "program": "our DFT code", "energy_above_hull_meV_per_atom": 0, "magnetic_order_without_4f_moments": "none"}, "notes_on_the_results": {"notes": ["The polarisation is given as this route's and not as the crystal's, since a path with a barrier of over 300 meV per atom doesn't show that a field could reverse the crystal.", "The path has a gap at every point that was calculated.", "Another reference, in space group P2_1/c, lies 324 meV per atom above the crystal. Its unrelaxed path's barrier is 706 meV per atom. By that route the polarisation would be 42.4 μC/cm² along +c, since other atoms end in other places, and so more or less charge is carried across the crystal.", "The reference lies so high that it says little of how firmly the crystal is polar, and no depth is given for the polar well.", "The search went on to far references, which take a large shear, or a shift of over 1.2 Å for some atom or 0.56 Å as a root mean square. Their paths' values are printed only for comparison, since a real crystal may well not switch by so long a route.", "A far one, in space group P2/c, lies 363 meV per atom above the crystal. Its unrelaxed path's barrier is 741 meV per atom, and it carries 37.7 μC/cm²."]}, "run_times": {"this_property": ["Our DFT code, r²SCAN relaxation, 6 runs (40 atoms): from 7 s (24 k-points, 2 steps) to 29 s (20 k-points, 15 steps) on 16 vCPUs (AMD EPYC), summing to 1.7 min.", "Our DFT code, r²SCAN single point, 3 runs (40 atoms): from 13 s (90 k-points) to 17 s (72 k-points) on 16 vCPUs (AMD EPYC), summing to 46 s.", "Our DFT code, r²SCAN single point with band energies, 5 runs (40 atoms): from 10 s (16 k-points, bands at 5 k-points) to 56 s (16 k-points, bands at 69 k-points) on 16 vCPUs, summing to 1.9 min.", "Our DFT code, r²SCAN single point with band energies (40 atoms, 24 k-points, bands at 3 k-points): 27 s on 4 vCPUs (Intel Xeon).", "Our DFT code, r²SCAN single point with Berry-phase polarisation, 28 runs (40 atoms): from 12 s (45 k-points) to 25 s (63 k-points) on 16 vCPUs, summing to 8.3 min.", "Our DFT code, r²SCAN single point with Berry-phase polarisation, 13 runs (40 atoms): from 43 s (63 k-points) to 88 s (72 k-points) on 4 vCPUs (Intel Xeon), summing to 14 min.", "The learned potential PET-OMat, screening of polarisation-switching paths (40 atoms, 3 paths): 25 s on 4 vCPUs (Intel Xeon).", "Together these used 4.4 vCPU-hours."]}}